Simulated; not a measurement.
{"formula": "AlN", "crystal": "AlN", "space_group": "P6_3mc", "property": "how much a point defect lowers the lattice thermal conductivity", "of": {"defect": "Au on Al's site", "site": "2b (0.3333, 0.6667, 0.0017)", "charge": 0, "unpaired_electrons": 2, "guest's_distance_from_that_site_in_r²SCAN_Å": 0.13, "masses_amu": {"Au": 197.0, "Al": 27.0}, "1e20_per_cm3_as_percent_of_the_atoms": 0.1}, "series": ["Defects on Al's site in AlN, at a charge of 0, as scatterers of heat", "Au on Al's site in AlN, at each charge, as a scatterer of heat", "Au on Al's site in different crystals, at a charge of 0, as a scatterer of heat"], "method": {"programs": "VASP 6.6.1 for the forces, phono3py 4.13 for three-phonon scattering and the Boltzmann equation, FourPhonon 1.3 for four-phonon scattering, and our own scripts for the sum over the three lowest branches, isotope scattering (by Tamura's formula), relaxations, force constants and T-matrix", "steps": ["The defect's spin and starting structure were taken from a separate search of ours in VASP, among several structures. By that search's energies in r²SCAN, set against HSE06's band edges, this is its stable charge for Fermi levels from 1.42 to 2.2 eV above the valence-band top, in a gap of 5.6 eV.", "It was relaxed in r²SCAN in supercells of 72 and 192 sites, and from r²SCAN's structure in HSE06 and in PBEsol in 72, each at that method's own lattice constants, with its spin held. Since one k-point can distort a defect in the small supercell, r²SCAN relaxed it there with 3 symmetric ones, and the force that one alone then leaves was taken out of the other two methods' relaxations. Its distances and stretching constants are given for the large supercell in r²SCAN, and for the small one in the other two. ", "In each of those, force constants were calculated for the guest and its first neighbours, and for any far-moved or spin-bearing atoms and their neighbours, by moves of ±0.02 Å, with symmetry used for equivalent atoms. In r²SCAN's small supercell that was done for the nearest 18 atoms, out to about the second neighbours, and every method takes the outer ones' part from there. HSE06 and PBEsol take the change from the small supercell to the large one from r²SCAN. Further out, to about 9 Å, the change in the force constants comes from the defect's strain and the pure crystal's third-order constants.", "Each phonon's rate of scattering is the T-matrix's, which holds to all orders for one defect in an endless crystal (after Mingo and others, 2010). It's averaged over the defect's orientations, multiplied by the concentration, and added to the phonon's other rates. A rate that is given for a frequency is a weighted mean over the phonons within about 12% of it, each scaled to it as the fourth power (or within about 20% and as the square, for the pure crystal's). So near a sharp resonance it can be far from the rate at that very frequency. Mass and bonds interfere, so their separate parts don't add up to the whole. A resonance here is a frequency at which one scattering channel's phase shift rises through an odd multiple of π/2, where that channel scatters as strongly as it can. It may be sharp or very broad, and is counted only if the shift goes on by at least 0.1π before it falls back. The shifts are found with the crystal's spectrum smoothed over about 0.2% of its highest frequency, so a resonance that needs a sharper feature of that spectrum, such as a flat band's edge, isn't counted. In 200 tests on coarser grids of frequencies and wavevectors, 96% gave the same result within 3%. In the others the lowest resonance moved by up to 60%, or was found on only one grid.", "The pure crystal was relaxed in each method, at 0 K and with no thermal expansion. HSE06's was relaxed in r²SCAN with the hybrid's change in the forces and stress added, as found in a supercell of 72 atoms.", "Its harmonic force constants come from moving each atom by ±0.02 Å, in r²SCAN in a supercell of 192 atoms. HSE06's and PBEsol's are those, plus the method's own difference from r²SCAN in 72 atoms. Each supercell has one k-point, away from Γ, and a cutoff of 420 eV. The dipoles' long-range part has VASP's Born charges in PBEsol, and the electronic permittivity in r²SCAN from our DFT code. It's multiplied by 1.01 in HSE06 and 0.92 in PBEsol, as fitted to their distant force constants.", "Its third- and fourth-order constants were fitted to the forces in small, randomly shaken supercells, in r²SCAN and in PBEsol. HSE06 has no fit of its own. It takes r²SCAN's, with the third order multiplied by 0.99, the ratio of the two methods' cubic forces in one shaken supercell.", "The conductivity is the lattice's alone, with three-phonon, four-phonon and natural isotope scattering, and is a mean over directions unless one is named. Relaxation times were summed over a mesh of 10,625 wavevectors, except in the three lowest branches, which our own script summed over 6,000 distinct ones that crowd towards Γ. There the three- and four-phonon rates are interpolated, with the three-phonon ones near Γ calculated on meshes two and four times as fine. For longer waves than were calculated, both are taken to fall as the square of the frequency. What the full solution of the Boltzmann equation adds to the relaxation times' result was taken from a mesh of 2,025 wavevectors, and the tunnelling between branches was added."], "known_error": "This method missed our pass mark against measurements at 300 K. For 11 impurities that give few free carriers, r²SCAN's added thermal resistivity is typically off by a factor of 1.6, either way, where the mark was 1.5. The worst three are off by 2.5 to 3, and the conductivity itself typically by 22%. Of 21 pairs of their samples that differ clearly, 15 are in the right order. A twelfth impurity gave no result. The change in the force constants is cut off beyond the nearest atoms, in every method alike. Against r²SCAN's own forces for a frozen sound wave, on ten dopants, that put the bonds' part of the scattering off by about 10% in the middle of the acoustic band, and by a typical factor of 1.5 (2.7 at worst) at the lowest frequencies tested, either way. Against published calculations of 12 defects, r²SCAN's added resistivity is within 40% for nine. For three shallow dopants it's about two to four times smaller than theirs, which we haven't explained."}, "results": {"r²SCAN": {"mean_conductivity_at_300_K_W_per_m_K": {"pure": 339, "1e17 per cm³": 334, "1e18 per cm³": 310, "1e19 per cm³": 234, "1e20 per cm³": 95.6, "1e21 per cm³": 21.6}, "defects_per_cm3_that_lower_it_by": {"a tenth": 1.3e+18, "half": 3e+19}, "with_1e20_defects_per_cm3": {"fall_at_300_K_percent": 72, "added_thermal_resistivity_at_300_K_m_K_per_kW": 7.5, "conductivity_at_300_K_with_part_of_the_scattering_W_per_m_K": {"the change of mass alone": 117, "the change of the bonds alone": 123}, "other_conductivities_W_per_m_K": {"across c, at 300 K": {"pure": 347, "with_defects": 92.7}, "along c, at 300 K": {"pure": 324, "with_defects": 101}, "at 200 K": {"pure": 724, "with_defects": 111}, "at 400 K": {"pure": 219, "with_defects": 82.4}, "at 600 K": {"pure": 129, "with_defects": 63.7}, "with boundaries that limit free paths to 20 nm, at 300 K": {"pure": 36.8, "with_defects": 27.5}, "with boundaries that limit free paths to 100 nm, at 300 K": {"pure": 103, "with_defects": 53.6}, "with boundaries that limit free paths to 1000 nm, at 300 K": {"pure": 227, "with_defects": 75.0}}, "below_which_half_of_the_heat_is_carried_by_relaxation_times_at_300_K": {"frequency_THz": {"pure": 5.4}, "free_path_nm": {"pure": 280}}, "mean_scattering_rates_of_phonons_at_300_K_per_ns": {"2 THz": {"by_their_mass_alone": 8.9, "in_the_pure_crystal": 3.2}, "3 THz": {"in_the_pure_crystal": 7.0}, "4 THz": {"by_their_mass_alone": 510, "in_the_pure_crystal": 13}, "6 THz": {"by_their_mass_alone": 84, "in_the_pure_crystal": 32}, "8 THz": {"by_their_mass_alone": 56, "in_the_pure_crystal": 63}, "12 THz": {"by_their_mass_alone": 76}}}, "lowest_resonance": {"frequency_THz": 1.7}, "the_guest's_neighbours": [{"to": "2 N", "distance_Å": 2.12, "stretching_constant_eV_per_Å2": 7.6}, {"to": "2 N", "distance_Å": 2.19, "stretching_constant_eV_per_Å2": 4.5}], "Al's_neighbours_in_the_pure_crystal": [{"to": "3 N", "distance_Å": 1.89, "stretching_constant_eV_per_Å2": 9.0}, {"to": "1 N", "distance_Å": 1.9, "stretching_constant_eV_per_Å2": 8.2}], "principal_stiffnesses_against_moving_that_atom_alone_eV_per_Å2": {"Au": [7.7, 10.1, 11.8], "Al in the pure crystal": [20.8, 23.0, 23.0]}}, "HSE06": {"no_result": "In HSE06 an atom moved 0.17 Å from its place in r²SCAN. "}, "PBEsol": {"no_result": "In r²SCAN, its distortion in the large supercell is much like that in the small one, but turned or mirrored. So the force constants that PBEsol takes from r²SCAN don't fit its own, and no values are given."}}, "structure": {"host": {"cell_in_Å": {"r²SCAN": {"a": 3.105, "c": 4.976}, "HSE06": {"a": 3.104, "c": 4.975}, "PBEsol": {"a": 3.113, "c": 4.982}}, "sites_in_r²SCAN": [["Al", "2b", 0.3333, 0.6667, 0.0017], ["N", "2b", 0.3333, 0.6667, 0.3833]], "starting_structure": "a measured one from the Crystallography Open Database"}, "the_guest's_place_in_r²SCAN_as_fractions_of_the_cell": [0.378, 0.691, 0.991], "nearby_atoms_in_r²SCAN_in_Å_from_the_guest_with_x_along_a_and_y_in_the_plane_of_a_and_b": [["Au", 0.0, 0.0, 0.0], ["N", 1.68, -1.15, -0.61], ["N", -0.14, 2.03, -0.62], ["N", -0.1, -0.06, 2.18], ["N", -1.82, -1.06, -0.61], ["N", -0.09, -0.06, -3.01], ["Al", -0.11, 1.77, -2.47], ["Al", 3.04, -0.08, 0.06], ["Al", 1.46, 2.67, 0.06], ["Al", 1.48, -0.99, -2.47], ["Al", -0.11, 1.77, 2.57], ["Al", 1.48, -0.99, 2.57], ["Al", -1.67, -0.97, -2.48], ["Al", -1.7, 2.68, 0.07], ["Al", 1.48, -2.82, 0.07], ["Al", -1.68, -0.98, 2.57], ["Al", -3.23, -0.04, 0.07], ["Al", -1.64, -2.79, 0.07]]}, "notes": {"on all the methods": ["These values are for this defect alone, spread at random, with no clusters or precipitates. The higher concentrations may be far more than the crystal can dissolve.", "Scattering by the defect's spin, or by its hopping between equivalent distortions, is left out.", "In r²SCAN the defect has less symmetry in the small supercell than in the large one. So where HSE06 and PBEsol split neighbours or stiffnesses that are alike in r²SCAN, that's probably their small supercell's doing.", "Spin–orbit coupling is left out.", "In r²SCAN, the added resistivity at 1e20 per cm³ changes by 2% without the finest mesh of wavevectors, by relaxation times, and by 11% if the second neighbours' own force constants come from the strain alone.", "The pure crystal's own force constants and scattering rates were calculated once beforehand, in 203 core-hours, which the runs below leave out."]}, "run_times": ["r²SCAN relaxation in VASP, 5 runs (72 to 192 atoms): 692 to 2,307 s each on 32 vCPUs (AMD EPYC, Intel Xeon).", "r²SCAN relaxation in VASP (72 atoms): 235 s on 16 vCPUs (Intel Xeon).", "r²SCAN force constants in VASP, 4 runs (72 atoms): 1,342 to 3,502 s each on 16 vCPUs (AMD EPYC, Intel Xeon).", "the change in the force constants, and the supercell's stability, 4 runs: 1 to 2 s each on 4 vCPUs (AMD EPYC, Intel Xeon).", "r²SCAN force constants in VASP, 4 runs (192 atoms): 2,391 to 3,069 s each on 32 vCPUs (AMD EPYC).", "the T-matrix, and the Boltzmann equation in phono3py, 3 runs: 200 to 339 s each on 16 vCPUs (AMD EPYC).", "the scattering's phase shifts, for any resonances, 3 runs: 81 to 88 s each on 16 vCPUs (AMD EPYC).", "HSE06 relaxation in VASP, 4 runs (72 atoms): 1,084 to 1,822 s each on 16 vCPUs (AMD EPYC, Intel Xeon).", "HSE06 single point, with the orbitals' phases, in VASP (72 atoms): 309 s on 16 vCPUs (AMD EPYC).", "HSE06 force constants in VASP, 3 runs (72 atoms): 2,019 to 3,992 s each on 16 vCPUs (AMD EPYC, Intel Xeon).", "PBEsol relaxation in VASP (72 atoms): 413 s on 16 vCPUs (AMD EPYC).", "PBEsol force constants in VASP (72 atoms): 1,068 s on 16 vCPUs (Intel Xeon)."]}